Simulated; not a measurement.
{"formula": "PtO", "space_group": "P4_2/mmc", "property": "Seebeck coefficient against doping and temperature", "of": {"carriers": "holes"}, "method": {"name": "Boltzmann equation at a constant relaxation time, on r²SCAN's bands with spin–orbit coupling", "program": "The DFT code and BoltzTraP2 26.3.1", "known_error": "In our tests on six undoped semimetals at 300 K, it had the wrong sign in four, and missed the measured coefficients by 9 to 177 μV/K. In later tests with the DFT code on ScAs and WSi₂, whose bands overlap by over 1 eV, it had the right signs, and missed their small coefficients by up to 7 μV/K. Our only test on a doped crystal whose bands overlap by over 0.1 eV in r²SCAN was Cu₃SbSe₄, which is really a semiconductor, and there it missed measured coefficients by up to 340 μV/K."}, "notes": ["BoltzTraP2 interpolated the bands from 452 k-points that symmetry leaves distinct, and misses further points near the edges by about 1 meV.", "Each mass is that of one parabolic band with as many holes and the same conductivity or Seebeck coefficient. Those are of the holes alone, and count the undoped crystal's own among them.", "The values without an axis are for grains of all orientations side by side.", "While one sign of carrier conducts, the coefficient depends on how the relaxation time changes with energy, and not on its length. The second set of values has scattering in proportion to the density of states, which in doped crystals missed measurements by more, nearly always falling short, and sometimes had the wrong sign. Among undoped semimetals it had the measured sign in CoSi, NbP, NbAs, TaAs and ScAs, but on r²SCAN's bands not in Fe₂VAl.", "Doping only moves the Fermi level in the static crystal's bands, which is crude at 10²¹ per cm³. Phonon drag and polarons are left out, and whether the crystal can be so doped or so heated isn't calculated."], "caution": "Some of these results are doubtful; see the notes after them.", "values": {"net_doping_per_cm3": [1e+18, 1e+19, 1e+20, 1e+21], "seebeck_coefficient_microvolt_per_K": {"300 K": [20, 23, 57, 77], "600 K": [50, 52, 72, 125], "900 K": [54, 55, 69, 135]}, "seebeck_coefficient_with_scattering_by_density_of_states_microvolt_per_K": {"300 K": [2, 4, 18, 45], "600 K": [16, 17, 28, 67], "900 K": [18, 18, 25, 70]}, "seebeck_coefficient_by_axis_microvolt_per_K": {"a": {"300 K": [46, 49, 81, 80], "600 K": [96, 98, 113, 135], "900 K": [109, 110, 120, 155]}, "c": {"300 K": [-68, -67, -45, 33], "600 K": [-123, -122, -114, -11], "900 K": [-162, -162, -160, -108]}}, "conductivity_over_relaxation_time_1e18_per_ohm_m_s": {"300 K": [8.1, 8.1, 8.7, 32], "600 K": [15, 15, 16, 34], "900 K": [25, 25, 26, 40]}, "conductivity_over_relaxation_time_by_axis_1e18_per_ohm_m_s": {"a": {"300 K": [9.3, 9.4, 11, 44], "600 K": [18, 18, 20, 48], "900 K": [30, 30, 32, 56]}, "c": {"300 K": [5.5, 5.4, 4.9, 6.7], "600 K": [9.7, 9.6, 8.8, 6.9], "900 K": [15, 15, 14, 9.3]}}, "undoped_seebeck_coefficient_microvolt_per_K": {"300 K": 19, "600 K": 49, "900 K": 54}, "undoped_seebeck_coefficient_with_scattering_by_density_of_states_microvolt_per_K": {"300 K": 2, "600 K": 16, "900 K": 17}, "undoped_seebeck_coefficient_by_axis_microvolt_per_K": {"a": {"300 K": 46, "600 K": 96, "900 K": 109}, "c": {"300 K": -69, "600 K": -123, "900 K": -162}}, "undoped_conductivity_over_relaxation_time_1e18_per_ohm_m_s": {"300 K": 8.1, "600 K": 15, "900 K": 25}, "undoped_conductivity_over_relaxation_time_by_axis_1e18_per_ohm_m_s": {"a": {"300 K": 9.3, "600 K": 18, "900 K": 30}, "c": {"300 K": 5.5, "600 K": 9.7, "900 K": 15}}, "undoped_carriers_of_each_sign_per_cm3": {"300 K": 1.2e+20, "600 K": 2.6e+20, "900 K": 4.6e+20}, "fermi_level_below_the_valence_band_top_eV": {"300 K": [0.08, 0.08, 0.09, 0.2], "600 K": [0.07, 0.07, 0.08, 0.18], "900 K": [0.07, 0.07, 0.08, 0.17]}, "conductivity_mass_in_electron_masses": {"300 K": [0.76, 0.77, 0.81, 0.89], "600 K": [0.86, 0.86, 0.86, 0.89], "900 K": [0.88, 0.88, 0.88, 0.89]}, "seebeck_mass_in_electron_masses": {"300 K": [1.8, 1.9, 2.1, 2.7], "600 K": [2.5, 2.5, 2.6, 2.9], "900 K": [2.8, 2.8, 2.8, 3.0]}, "highest_power_factor_over_relaxation_time_1e10_W_per_m_K2_s": {"300 K": 19, "600 K": 54, "900 K": 74}, "doping_at_that_power_factor_per_cm3": {"300 K": 1e+21, "600 K": 1e+21, "900 K": 1e+21}, "seebeck_coefficient_at_that_power_factor_microvolt_per_K": {"300 K": 77, "600 K": 125, "900 K": 135}, "with_a_coefficient_of_at_least_100_microvolt_per_K": {"highest_power_factor_over_relaxation_time_1e10_W_per_m_K2_s": {"300 K": 15}, "doping_at_that_power_factor_per_cm3": {"300 K": 4e+20}, "seebeck_coefficient_at_that_power_factor_microvolt_per_K": {"300 K": 100}}, "overlap_of_these_bands_eV": 0.11}, "structure": {"cell": {"a": 3.125, "c": 5.276}, "sites": [["Pt", "2c", 0, 0.5, 0], ["O", "2e", 0, 0, 0.25]], "relaxed_in": "r²SCAN", "starting_structure": "a calculated one from the Materials Project"}, "ground_state": {"method": "r²SCAN", "program": "dft", "energy_above_hull_meV_per_atom": 106, "magnetic_order": "none"}, "notes_on_the_results": {"notes": ["The undoped crystal's own electrons and holes change the coefficient by 10 μV/K or more up to 10²⁰ per cm³ at 300 K, up to 10²¹ at 600 K and up to 10²¹ at 900 K, and the second set's often at heavier doping and lower temperature too. Those values hang on the overlap, and on giving electrons and holes the same relaxation time. r²SCAN can close a real gap.", "The bands have an overlap of 0.11 eV, against an overlap of 0.17 eV without spin–orbit coupling. A narrow gap or an overlap can change much with the method, and these results with it.", "Within 0.3 eV of their top, the valence bands have maxima at a point near k = (0.5, 0.5, 0.22) (2 valleys), at a point near k = (0.5, 0.38, 0) (4 valleys, 0.10 eV lower) and at M (one valley, 0.20 eV lower). Here k is in the reciprocal axes of the conventional cell. Valleys with a barrier of under 15 meV between them count as one.", "If the real crystal has a gap, even HSE06 may leave it too narrow or closed, since the structure was relaxed without one, which can move the bonds that set it.", "The undoped values hang on the overlap, and the coefficient above all on the assumption that electrons and holes have the same relaxation time.", "The highest power factor is sought among the dopings of 10¹⁷ to 10²¹ per cm³ that give the coefficient the carriers' own sign, and leave the Fermi level within 0.5 eV of the overlap. At 300, 600 and 900 K it is still rising at one of those limits. At 300 K its coefficient is under 100 μV/K in size, so the carriers' own conduction of heat would leave a poor thermoelectric.", "The remaining notes are on the crystal's structure and ground state.", "The ground state's bands, in r²SCAN, touch or overlap only slightly, and that functional can close a real gap.", "Spin–orbit coupling takes the ground state's density of states at the Fermi level from 0.12 to 0.10 per eV per atom."]}, "run_times": {"this_property": ["r²SCAN+SOC single point with band energies, 3 runs (4 atoms, 968 k-points): from 7 s (bands at 84 k-points) to 10 s (bands at 214 k-points) on 16 vCPUs (AMD EPYC), summing to 25 s.", "BoltzTraP2, band interpolation and Boltzmann transport (4 atoms, 4 bands, 452 irreducible k-points): 7 s on 4 vCPUs (Intel Xeon).", "BoltzTraP2, band interpolation and search for valleys (4 atoms, 4 bands, 452 irreducible k-points): 5 s on 4 vCPUs (Intel Xeon).", "Together these used 7.5 vCPU-minutes."]}}